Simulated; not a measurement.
{"formula": "Nb4Ni2N", "space_group": "Fd-3m", "property": "Raman spectrum", "method": {"name": "harmonic modes at Γ, from force constants by perturbation theory in r²SCAN", "program": "The DFT code, with our own scripts for the modes and their symmetries", "known_error": "In our tests on 8 metals, half of 23 measured Raman lines were met within 2.1%, but three were 13 to 15% off."}, "notes": ["The lines' areas aren't calculated.", "The k-points can move a metal's low modes far: in our tests a denser mesh raised one by half in one metal, and made a large imaginary one real in another."], "caution": "Some of these results are doubtful; see the notes after them.", "structure": {"origin_choice": 2, "cell": {"a": 11.586}, "sites": [["Nb", "16c", 0, 0, 0], ["Nb", "48f", 0.4423, 0.125, 0.125], ["Ni", "32e", 0.2042, 0.2042, 0.2042], ["N", "16d", 0.5, 0.5, 0.5]], "relaxed_in": "r²SCAN", "starting_structure": "a calculated one from the Materials Cloud three-dimensional crystals database, as copied in the data set Massive Atomic Diversity"}, "values": {"lines_allowed_by_symmetry": 9, "strongest_line_cm-1": null, "strongest_line_percent_of_area": null, "strongest_line_efficiency_1e-9_per_cm_per_sr": null, "total_efficiency_1e-9_per_cm_per_sr": null, "lines": [{"frequency_cm-1": 135, "symmetry": "T2g", "kinetic_energy_and_motion": "Nb 75%, Ni 25%"}, {"frequency_cm-1": 144, "symmetry": "Eg", "kinetic_energy_and_motion": "Nb 99%"}, {"frequency_cm-1": 165, "symmetry": "T2g", "kinetic_energy_and_motion": "Ni 68%, Nb 32%"}, {"frequency_cm-1": 215, "symmetry": "Eg", "kinetic_energy_and_motion": "Ni 99%"}, {"frequency_cm-1": 215, "symmetry": "A1g", "kinetic_energy_and_motion": "Nb 96%"}, {"frequency_cm-1": 219, "symmetry": "T2g", "kinetic_energy_and_motion": "Ni 86%"}, {"frequency_cm-1": 238, "symmetry": "T2g", "kinetic_energy_and_motion": "Nb 80%, Ni 20%"}, {"frequency_cm-1": 240, "symmetry": "A1g", "kinetic_energy_and_motion": "Ni 96%"}, {"frequency_cm-1": 260, "symmetry": "T2g", "kinetic_energy_and_motion": "Nb 98%"}], "optical_modes_by_where_symmetry_allows_them": {"Raman": "2A1g + 2Eg + 5T2g", "infrared": "8T1u", "neither Raman nor infrared": "4A2u + 4Eu + 3T1g + 5T2u"}}, "ground_state": {"method": "r²SCAN", "program": "dft", "energy_above_hull_meV_per_atom": 0, "magnetic_order": "none"}, "notes_on_the_results": {"notes": ["In r²SCAN the crystal has no gap, so any laser would be in resonance.", "A separate calculation of its harmonic spectrum, by frozen waves, found no imaginary mode at its own wavevectors."]}, "run_times": {"this_property": ["r²SCAN DFPT Γ-point phonons with their ground state (28 atoms, 6×6×6 k-mesh): 93 min on 16 vCPUs (AMD EPYC)."]}}